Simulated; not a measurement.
{"formula": "DyMg3", "space_group": "Fm-3m", "property": "electron–phonon coupling and superconductivity", "method": {"name": "Harmonic phonons and their coupling to the electrons by linear response in r²SCAN, without spin–orbit coupling, and then the isotropic Eliashberg equations, with an assumed μ* of 0.13, the conventional value (arXiv:cond-mat/9604124), which we take at the phonons' root mean square energy", "program": "our DFT code", "known_error": "In our tests on 39 superconductors it gave 0.3 to 5.5 times the measured transition temperature, and typically 1.3 times, on 20 its λ was typically 1.5 times the value inferred from experiment, and a few metals that hardly superconduct, or don't, got transitions of up to 12 K, but no crystal in those tests has 4f moments."}, "notes": ["The mesh of phonons stands for a supercell 13 Å wide. The electrons' smearing of 0.4 eV, with which the phonons were calculated, can hide a weak charge-density wave. For the sums over the Fermi surface, the phonons and their coupling were interpolated onto a much denser mesh.", "The 4f moments of Dy, which would break the pairs and could remove any transition, are left out.", "A transition temperature of zero means that none was found down to 0.1 K.", "The remaining notes are on the crystal's structure and ground state.", "Dy is calculated as trivalent, with its 4f electrons held in the core, so their moment and levels are left out. Its PAW file is pslibrary's, regenerated with an added f projector that was set by agreement with VASP."], "caution": "The crystal's structure or ground state is in some doubt; see the notes after the results.", "structure": {"cell": {"a": 7.29}, "sites": [["Dy", "4a", 0, 0, 0], ["Mg", "4b", 0.5, 0.5, 0.5], ["Mg", "8c", 0.25, 0.25, 0.25]], "relaxed_in": "r²SCAN", "starting_structure": "a measured one from the Crystallography Open Database"}, "values": {"electron_phonon_coupling_lambda": 0.26, "lambda_by_the_element_that_moves": {"Dy": 0.13, "Mg": 0.13}, "three_lowest_branches_share_of_lambda_percent": 56, "most_strongly_coupled_share_of_the_zone_that_gives_half_of_lambda_percent": 45, "superconducting_temperature_without_4f_moments_K": 0.0, "superconducting_temperature_at_other_mu_star_without_4f_moments_K": {"0.10": 0, "0.16": 0}, "superconducting_temperature_anisotropic_without_4f_moments_K": 0.0, "sommerfeld_coefficient_with_phonon_enhancement_mJ_per_K2_per_mol_of_formula_units": 5.3, "states_of_both_spins_at_fermi_level_per_eV_per_atom": 0.45, "plasma_energy_eV": 4.8, "root_mean_square_fermi_speed_1e6_m_per_s": 0.69, "coupling_weighted_logarithmic_mean_phonon_energy_meV": 13, "coupling_weighted_root_mean_square_phonon_energy_meV": 18, "lambda_times_mean_square_phonon_energy_meV2": 87, "phonon_energy_below_which_half_of_lambda_lies_meV": 8.9, "highest_phonon_energy_meV": 31}, "ground_state": {"method": "r²SCAN", "program": "our DFT code", "energy_above_hull_meV_per_atom": 0, "magnetic_order_without_4f_moments": "none"}, "notes_on_the_results": {"notes": ["With an eighth of the points on the mesh for the Fermi surface, λ comes out within 1%. The full mesh's density of states is within 3% of the converged one. The phonons' own mesh wasn't refined. At q = (0.5, 0.5, 0.5) in the reciprocal axes of the cell that is given, where a distortion would double the primitive cell, the phonons are merely interpolated, so an instability there could be missed.", "The remaining notes are on the crystal's structure and ground state.", "Learned potentials relaxed some other structures of this formula and put them higher, and DFT didn't calculate them, so one may still be lower."]}, "run_times": {"this_property": ["Our DFT code, r²SCAN single point (4 atoms, 5×5×5 k-mesh): 13 s on 4 vCPUs (Intel Xeon).", "Our DFT code, r²SCAN relaxation, 2 runs (4 atoms, 4 steps): 6 s (7×7×7 k-mesh) and 16 s (13×13×13 k-mesh) on 4 vCPUs (Intel Xeon).", "Our DFT code, r²SCAN DFPT electron–phonon coupling with its ground state, Boltzmann resistivity and Eliashberg equations (4 atoms, 432 k-points, 16-point q-mesh, 8,192-point fine k- and q-mesh): 3.8 min on 16 vCPUs (AMD EPYC).", "Together these used 63 vCPU-minutes."]}}